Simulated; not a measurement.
{"formula": "TlBaI3", "space_group": "R-3", "property": "Bader charges", "method": {"name": "r²SCAN+rVV10, with Bader's analysis of the density", "program": "our DFT code", "known_error": "In our tests on over 100 crystals, our DFT code's and VASP's mean charges of an element differed by 0.01 e in the median, and by about 0.3 e at most, in perchlorates, where our DFT code's match a calculation with all the electrons."}, "notes": ["A Bader charge is not an oxidation state: in a salt it's usually smaller, and in an alloy it also counts how the atoms share the space.", "Our own script averages the atoms' charges, and gives any maximum of the density on a bond between two like atoms of a non-metal or metalloid to those atoms.", "The values leave out spin–orbit coupling.", "The remaining notes are on the crystal's structure and ground state.", "Without spin–orbit coupling, the gap in r²SCAN+rVV10 of a halide of Tl or Pb is typically about 10% too narrow.", "With spin–orbit coupling a gap in r²SCAN+rVV10 is usually too narrow, so it needn't be nearer the real one than the gap without."], "caution": "The crystal's structure or ground state is in some doubt; see the notes after the results.", "structure": {"cell": {"a": 8.89, "c": 21.934}, "sites": [["Tl", "6c", 0, 0, 0.1389], ["Ba", "6c", 0, 0, 0.3499], ["I", "18f", 0.0194, 0.302, 0.246]], "relaxed_in": "r²SCAN+rVV10", "starting_structure": "a calculated one, made by putting other elements into a structure from the Materials Project or the Crystallography Open Database and relaxing it with the learned potential PET-OMat"}, "values": {"mean_charges_e": {"Tl": 0.63, "Ba": 1.51, "I": -0.71}, "mean_basin_volumes_Å3": {"Tl": 34.4, "Ba": 30.1, "I": 57.1}}, "ground_state": {"method": "r²SCAN+rVV10", "program": "our DFT code", "energy_above_hull_meV_per_atom": 87, "magnetic_order": "none"}, "notes_on_the_results": {"notes": ["The basins leave out 6% of the cell, where the density is under 0.001 electrons per bohr³.", "The remaining notes are on the crystal's structure and ground state.", "Another structure of this formula, one built by analogy with a form of KBaI₃, in space group Pnma, lies 71 meV per atom below the crystal."]}, "run_times": {"this_property": ["Our DFT code, r²SCAN+rVV10 single point with Bader charges (10 atoms, 98 k-points): 43 s on 4 vCPUs (Intel Xeon)."]}}